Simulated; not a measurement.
{"formula": "K2La2O(BO3)2", "space_group": "P2_1/c", "property": "band gap under pressure", "method": {"name": "r²SCAN, from cells of slightly less and more volume with the shape and atoms relaxed, at 0 K", "program": "dft", "known_error": "In our tests of r²SCAN on nine mostly stiff crystals without moments, the gap's dE/d ln V was on average 1.0 eV from the measured one and its dE/dP 7 meV per GPa, though a soft crystal's error per GPa can be many times that."}, "notes": ["The remaining notes are on the crystal's structure and ground state.", "The gap in r²SCAN is typically 20 to 30% too narrow, by our tests."], "structure": {"cell": {"a": 11.423, "b": 6.699, "c": 10.832, "beta": 117.26}, "sites": [["K", "4e", 0.0327, 0.0624, 0.2647], ["K", "4e", 0.1173, 0.7445, 0.0549], ["La", "4e", 0.321, 0.0824, 0.9142], ["La", "4e", 0.4802, 0.5463, 0.1795], ["B", "4e", 0.1941, 0.2469, 0.0879], ["B", "4e", 0.3029, 0.6536, 0.8537], ["O", "4e", 0.121, 0.1496, 0.9641], ["O", "4e", 0.1406, 0.1525, 0.6605], ["O", "4e", 0.1988, 0.7455, 0.8585], ["O", "4e", 0.332, 0.2424, 0.1388], ["O", "4e", 0.3495, 0.0327, 0.4118], ["O", "4e", 0.3659, 0.7491, 0.287], ["O", "4e", 0.4731, 0.6193, 0.5978]], "relaxed_in": "r²SCAN", "starting_structure": "a calculated one from the Materials Project"}, "values": {"gap_slope_with_pressure_meV_per_GPa": 55.1, "gap_slope_with_log_volume_eV": -4.43, "least_direct_gap_slope_with_log_volume_eV": -4.69, "hydrostatic_bulk_modulus_GPa": 80.4}, "ground_state": {"method": "r²SCAN", "program": "dft", "energy_above_hull_meV_per_atom": 0, "band_gap_eV": 4.78, "magnetic_order": "none"}, "notes_on_the_results": {"notes": ["With 2% less and more volume (steps of 0.02 in ln V), and the shape and atoms relaxed, the pressure changes by +1.69 and −1.53 GPa, which is a bulk modulus of 80.4 GPa. Each 1% of volume changes a by 0.30%, b by 0.28% and c by 0.40%, and the angles too.", "The r²SCAN gap changes by +85 meV when squeezed and by −92 meV when stretched, so dE/d ln V is −4.43 eV and dE/dP is 55.1 meV per GPa.", "The least direct gap changes by +91 meV when squeezed and by −97 meV when stretched, so its dE/d ln V is −4.69 eV and its dE/dP is 58.3 meV per GPa."]}, "run_times": {"this_property": ["r²SCAN relaxation in a fixed cell, 7 runs (52 atoms, 60 k-points): from 45 s (3 steps) to 1.8 min (5 steps) on 16 vCPUs (Intel Xeon), summing to 9.2 min.", "r²SCAN single point with band energies, 3 runs (52 atoms, 18 k-points, bands at 25 k-points): 24 to 41 s each on 16 vCPUs (Intel Xeon), summing to 1.7 min.", "Together these used 2.9 vCPU-hours."]}}